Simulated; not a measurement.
{"formula": "NiPd6Au2", "space_group": "Fmmm", "property": "Mössbauer parameters", "of": {"nucleus": "197Au"}, "method": {"name": "r²SCAN", "program": "dft", "known_error": "Those of linear gold(I) were 11 to 38% too small, and those of square-planar gold(III) up to 1.9 mm/s off, most of all where the measured one is near zero. These runs use the DFT code's usual PAW data, as the ground state did."}, "notes": ["The hyperfine field rests on the calculated magnetic order, leaves out its orbital and dipolar parts, which can be as large, and isn't given as a value. It has hardly been tested at this nucleus, and may be several times off.", "Spin–orbit coupling is left out, which can move the gradients at and beside Au. In our tests it moved some heavy elements' by next to nothing, and Bi's in Bi₂Se₃ by over half.", "The gradients are those of the magnetic state, whose order, uneven filling of the orbitals or slight distortion can give a site a gradient or an asymmetry that the structure's symmetry forbids.", "The remaining notes are on the crystal's structure and ground state.", "r²SCAN can give a metal moments that are too large, or that the real one lacks, and can choose the wrong order."], "caution": "The crystal's structure or ground state is in some doubt; see the notes after the results.", "structure": {"cell": {"a": 3.92, "b": 11.791, "c": 11.802}, "sites": [["Ni", "4a", 0, 0, 0], ["Pd", "8i", 0, 0, 0.3343], ["Pd", "16m", 0, 0.164, 0.167], ["Au", "8h", 0, 0.3376, 0]], "relaxed_in": "r²SCAN", "starting_structure": "a calculated one from the Alexandria database"}, "values": {"sites": {"Au": {"isomer_shift_mm_per_s": null, "quadrupole_splitting_mm_per_s": -0.46, "Vzz_1e21_V_per_m2": -4.36, "asymmetry": 0.1, "Vzz_axis": "at 35° to its shortest bond (to Pd)", "contact_hyperfine_field_T": null}}}, "ground_state": {"method": "r²SCAN", "program": "dft", "energy_above_hull_meV_per_atom": 33, "magnetic_order": "ferromagnetic", "kind_of_order_is_decided_in_this_method": false}, "notes_on_the_results": {"notes": ["The parameters are for atoms at rest. Velocities are for the γ ray of 77.3 keV. The splitting has the sign of eQVzz, for the ground level's tabulated quadrupole moment Q of +547 mb (Stone, IAEA, INDC(NDS)-0833, 2021).", "At Au the isomer shift comes out as +1.19 mm/s.", "At Au the calculation gives a contact hyperfine field of −18.5 T, counted as positive along the crystal's net spin moment.", "The isomer shift is against a source in Pt, from the density at the nucleus by a straight line that is fitted to the measured shifts of 12 sites. It misses those by nearly a fifth of their range, so the shift isn't given as a value.", "The remaining notes are on the crystal's structure and ground state.", "A distortion to a lower symmetry strains the crystal by up to 0.3% and shifts atoms by up to 0.01 Å, which is averaged out in the structure that is given."]}, "run_times": {"this_property": ["r²SCAN single point with electric field gradients (18 atoms, 700 k-points, spin-polarised): 4.2 min on 60 vCPUs (Intel Xeon).", "r²SCAN single point with electric field gradients on a coarser k-mesh as a check (18 atoms, 336 k-points, spin-polarised): 3.0 min on 16 vCPUs (Intel Xeon).", "Together these used 5.0 vCPU-hours."]}}